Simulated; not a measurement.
{"formula": "CaMnGe", "space_group": "P4/nmm", "property": "surface energy and band edges", "of": {"face": "(0 0 1)", "termination": "Ca, with Ge at 0.82 Å beneath it as cut"}, "method": {"name": "r²SCAN on a slab, with HSE06 for the band edges that are marked so", "program": "dft", "known_error": "Magnets with a gap are untested, and on ten faces of other crystals ionisation energies were on average 0.8 eV too low in r²SCAN and 0.4 eV off in HSE06, and up to 1.7 and 1.1 too low."}, "notes": ["The slab was started in the crystal's magnetic order, and no other was tried at the face.", "The moments are sizes, for each element's outermost atoms, however deep those lie. Each is within a sphere whose radius is about 0.4 of its atom's shortest bond, so a change in that bond at the face changes the value by that alone.", "The cut breaks 11.1 Ca–Ge (3.20 Å) bonds per nm², besides 22.3 Ca–Ca (3.83 Å) contacts, for the two new faces together.", "The slab's atoms weren't shaken in DFT, so any distortion that orders the orbitals at the face may have been missed. In our tests with a U on six faces whose ions have a choice of orbitals, shaking lowered two surface energies, by 12 and 23%.", "The slab is bare and stoichiometric. A learned potential (PET-OMat) chose its cut and starting positions, from which r²SCAN relaxed it, with its middle held. A reconstruction may have been missed.", "The remaining notes are on the crystal's structure and ground state.", "r²SCAN can choose the wrong magnetic order, or give one to a crystal that really has none."], "caution": "Some of these results are doubtful; see the notes after them.", "values": {"surface_energy_J_per_m2": 0.51, "ionisation_energy_eV": 2.26, "electron_affinity_eV": 2.01, "ionisation_energy_hse06_eV": 2.38, "electron_affinity_hse06_eV": 1.82, "gap_at_face_eV": 0.25, "tensile_surface_stress_averaged_over_directions_N_per_m": 1.0, "outer_atoms_move_out_from_slab_middle_A": {"Ca": -0.04}, "moment_within_spheres_of_topmost_atoms_μB": {"Mn": 3.9}, "their_moment_within_spheres_in_the_crystal_μB": {"Mn": 3.91}}, "structure": {"origin_choice": 2, "cell": {"a": 4.24, "c": 7.129}, "sites": [["Ca", "2c", 0.25, 0.25, 0.3333], ["Mn", "2a", 0.75, 0.25, 0], ["Ge", "2c", 0.25, 0.25, 0.782]], "relaxed_in": "r²SCAN", "starting_structure": "a measured one from the Crystallography Open Database", "slab": {"atoms": 24, "thickness_A": 28.5, "surface_cell": {"a": 4.24, "b": 4.24, "gamma": 90.0}}}, "ground_state": {"method": "r²SCAN", "program": "dft", "energy_above_hull_meV_per_atom": 0, "magnetic_order": "antiferromagnetic"}, "notes_on_the_results": {"notes": ["Those differ slightly, which adds to the error of any difference between the runs, and can by itself fail a check.", "The remaining notes are on the crystal's structure and ground state.", "Calculated moments can open a gap as narrow as this crystal's in one that is really a metal, as r²SCAN's do in TaSe₂, though a real gap may also be wider."]}, "run_times": {"this_property": ["The learned potential PET-OMat, first guess at the structure, which DFT may not use (12 atoms): 9 s on 4 vCPUs (Intel Xeon).", "The learned potential PET-OMat, screening and relaxations of candidate slabs (at most 96 atoms, 12 faces): 2.8 min on 16 vCPUs (AMD EPYC).", "r²SCAN relaxation in a fixed cell (12 atoms, 36 k-points, spin-polarised, cell with vacuum, 4 steps): 50 s on 4 vCPUs (Intel Xeon 6975P-C).", "r²SCAN single point (12 atoms, 49 k-points, spin-polarised, cell with vacuum): 33 s on 4 vCPUs (Intel Xeon 6975P-C).", "r²SCAN single point (12 atoms, 147 k-points, spin-polarised): 5 s on 16 vCPUs (AMD EPYC).", "r²SCAN relaxation in a fixed cell (24 atoms, 36 k-points, spin-polarised, cell with vacuum, 2 steps): 23 s on 16 vCPUs (AMD EPYC).", "r²SCAN single point (24 atoms, 49 k-points, spin-polarised, cell with vacuum): 23 s on 16 vCPUs (AMD EPYC).", "r²SCAN single point (12 atoms, 16 k-points, spin-polarised, cell with vacuum): 20 s on 4 vCPUs (AMD EPYC).", "r²SCAN single point with band energies (24 atoms, 49 k-points, bands at 39 k-points, spin-polarised, cell with vacuum): 49 s on 16 vCPUs (AMD EPYC).", "r²SCAN single point with band energies, 2 runs (12 atoms, bands at 1 k-point, spin-polarised): 13 s (36 k-points) and 18 s (98 k-points) on 4 vCPUs (AMD EPYC).", "HSE06 single point with band energies (12 atoms, 36 k-points, bands at 3 k-points, spin-polarised): 31 s on 16 vCPUs (AMD EPYC).", "HSE06 single point (12 atoms, 36 k-points, spin-polarised): 2.2 min on 16 vCPUs (Intel Xeon).", "HSE06 single point with band energies, 8 runs (12 atoms, 36 k-points, spin-polarised): from 28 s (bands at 6 k-points) to 72 s (bands at 5 k-points) on 16 vCPUs, summing to 6.0 min.", "HSE06 single point (12 atoms, 16 k-points, spin-polarised, cell with vacuum): 42 s on 16 vCPUs (AMD EPYC).", "Together these used 3.9 vCPU-hours."]}}